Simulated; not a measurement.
{"formula": "Hf2ON2", "space_group": "Cc", "property": "band gap", "method": {"name": "HSE06, without phonons or spin–orbit coupling, but for the values that name the coupling", "program": "dft", "known_error": "In our tests on 150 semiconductors to which it gave 1 to 4 eV, HSE06 missed the measured gap by 0.3 eV on average, and was up to about 1 eV too narrow in ionic ones."}, "notes": ["HSE06's band edges were sought on its k-mesh, at points where the ground state's bands lie at or near their edges, and where its own levels pointed to a narrower gap. So a place that symmetry doesn't fix is usually taken from those bands, and is only rough.", "The change that spin–orbit coupling makes to the gap is from HSE06 made self-consistent with it.", "Coordinates of k are in the reciprocal axes of the conventional cell."], "values": {"band_gap_eV": 3.58, "gap_type": "direct", "valence_top_at": "near k = (0.78, 0.3, −0.23)", "conduction_bottom_at": "near k = (0.78, 0.3, −0.23)", "least_direct_gap_eV": 3.58, "band_gap_with_spin_orbit_eV": 3.54, "least_direct_gap_with_spin_orbit_eV": 3.54}, "structure": {"cell": {"a": 9.349, "b": 5.507, "c": 5.834, "beta": 123.27}, "sites": [["Hf", "4a", 0, 0.2315, 0], ["Hf", "4a", 0.2079, 0.261, 0.6431], ["O", "4a", 0.4442, 0.0953, 0.8359], ["N", "4a", 0.0924, 0.0471, 0.808], ["N", "4a", 0.2435, 0.4001, 0.3252]], "relaxed_in": "r²SCAN", "starting_structure": "a calculated one from the Materials Project"}, "ground_state": {"method": "r²SCAN", "program": "dft", "energy_above_hull_meV_per_atom": 73, "band_gap_eV": 2.81, "band_gap_with_spin_orbit_eV": 2.77, "magnetic_order": "none"}, "notes_on_the_results": {"notes": ["The remaining notes are on the crystal's structure and ground state.", "The crystal lies 73 meV per atom above another structure of this formula, one from the Materials Project in space group P1."]}, "run_times": {"this_property": ["HSE06 single point with band energies, 2 runs (10 atoms): 15 s (3×3×3 k-mesh, bands at 3 k-points) and 17 s (75 k-points, bands at 10 k-points) on 16 vCPUs (AMD EPYC).", "HSE06+SOC single point with band energies (10 atoms, 3×3×3 k-mesh, bands at 3 k-points): 2.1 min on 16 vCPUs (AMD EPYC).", "Together these used 42 vCPU-minutes."]}}